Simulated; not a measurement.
{"formula": "SrPt3In6", "space_group": "P2_1/m", "property": "Bader charges", "method": {"name": "r²SCAN, with Bader's analysis of the density", "program": "our DFT code", "known_error": "In our tests on over 100 crystals, our DFT code's and VASP's mean charges of an element differed by 0.01 e in the median, and by about 0.3 e at most, in perchlorates, where our DFT code's match a calculation with all the electrons."}, "notes": ["Sites are numbered by element in the order of the structure's list, and are given only where an element's atoms differ by 0.05 e or more.", "A Bader charge is not an oxidation state: in a salt it's usually smaller, and in an alloy it also counts how the atoms share the space.", "Our own script averages the atoms' charges, and gives any maximum of the density on a bond between two like atoms of a non-metal or metalloid to those atoms.", "Electrons between the atoms, as in an electride, count as an atom's unless the density has a maximum there.", "The values leave out spin–orbit coupling."], "structure": {"cell": {"a": 10.126, "b": 4.443, "c": 10.441, "beta": 95.21}, "sites": [["Sr", "2e", 0.082, 0.25, 0.2247], ["Pt", "2e", 0.1287, 0.25, 0.6535], ["Pt", "2e", 0.4887, 0.25, 0.343], ["Pt", "2e", 0.7057, 0.25, 0.979], ["In", "2e", 0.1574, 0.25, 0.9206], ["In", "2e", 0.367, 0.25, 0.5582], ["In", "2e", 0.4486, 0.25, 0.0834], ["In", "2e", 0.6608, 0.25, 0.7127], ["In", "2e", 0.7277, 0.25, 0.2451], ["In", "2e", 0.8857, 0.25, 0.516]], "relaxed_in": "r²SCAN", "starting_structure": "a calculated one from the Alexandria database"}, "values": {"mean_charges_e": {"Sr": 1.4, "Pt": -1.36, "In": 0.45}, "charges_of_unlike_sites_e": {"Pt1": -1.47, "Pt2": -1.28, "Pt3": -1.33, "In1": 0.17, "In2": 0.65, "In3": 0.68, "In4": 0.32, "In5": 0.59, "In6": 0.26}, "mean_basin_volumes_Å3": {"Sr": 20.5, "Pt": 27.0, "In": 22.1}}, "ground_state": {"method": "r²SCAN", "program": "our DFT code", "energy_above_hull_meV_per_atom": 63, "magnetic_order": "none"}, "run_times": {"this_property": ["Our DFT code, r²SCAN single point with Bader charges (20 atoms, 192 k-points): 58 s on 16 vCPUs (Intel Xeon)."]}}